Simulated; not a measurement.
{"formula": "C4H6N2O6", "space_group": "P-1", "property": "refractive index and optical absorption", "method": {"name": "r²SCAN+rVV10 by independent particles, moved to HSE06's gap, without excitons, local fields, phonons or spin–orbit coupling", "program": "dft", "known_error": "In our tests on three crystals of molecules or rare-gas atoms the refractive index was 6 to 9% too high, partly because their relaxed cells are denser than the measured ones."}, "notes": ["Local fields, which are strong in a molecule or a molecular ion, would lower the index most along its bonds, and can halve the birefringence, though they hardly changed a carbonate's.", "The onsets rest on HSE06's gap, which is too narrow in such crystals, and leave out excitons, which lower a real edge and so take back much of that error, or reverse it. In our two tests, that gap lay 0.3 and 0.4 eV above the measured edge of absorption.", "Coordinates of k are in the reciprocal axes of the conventional cell.", "The remaining notes are on the crystal's structure and ground state.", "In a crystal of molecules, the gap in r²SCAN+rVV10 was typically 35 to 45% narrower than by G₀W₀ in our tests."], "structure": {"cell": {"a": 6.569, "b": 7.504, "c": 7.444, "alpha": 105.96, "beta": 93.54, "gamma": 115.82}, "sites": [["C", "2i", 0.1081, 0.3138, 0.0749], ["C", "2i", 0.1057, 0.7054, 0.6716], ["C", "2i", 0.1555, 0.1423, 0.3173], ["C", "2i", 0.2587, 0.2411, 0.1688], ["H", "2i", 0.0825, 0.8814, 0.5124], ["H", "2i", 0.1097, 0.5574, 0.8661], ["H", "2i", 0.392, 0.1583, 0.95], ["H", "2i", 0.3855, 0.8914, 0.2602], ["H", "2i", 0.4298, 0.6003, 0.6727], ["H", "2i", 0.4624, 0.7278, 0.2871], ["O", "2i", 0.1324, 0.3406, 0.9226], ["O", "2i", 0.2285, 0.0403, 0.3778], ["O", "2i", 0.2498, 0.6738, 0.5906], ["O", "2i", 0.2985, 0.0971, 0.0393], ["O", "2i", 0.4574, 0.433, 0.269], ["O", "2i", 0.4359, 0.7905, 0.1969], ["N", "2i", 0.009, 0.8145, 0.6115], ["N", "2i", 0.0363, 0.6378, 0.8204]], "relaxed_in": "r²SCAN+rVV10", "starting_structure": "a measured one from the Crystallography Open Database"}, "values": {"refractive_index_at_long_wavelengths": 1.65, "electronic_permittivity": 2.74, "refractive_index_at_589_nm": 1.68, "refractive_index_at_589_nm_by_polarisation": {"at 63° from b": 1.49, "at 37° from c": 1.73, "at 29° from a": 1.8}, "birefringence_at_long_wavelengths": 0.286, "birefringence_at_589_nm": 0.307, "abbe_number": 40, "onset_of_direct_absorption_at_1_per_μm_eV": 4.98, "onset_above_band_gap_eV": 0.23, "onset_of_direct_absorption_at_10_per_μm_eV": 5.82, "direct_absorption_at_589_nm_per_μm": 0, "efficiency_of_an_ideal_solar_cell_0.5_μm_thick_by_direct_absorption_percent": 0.0}, "ground_state": {"method": "r²SCAN+rVV10", "program": "dft", "energy_above_hull_meV_per_atom": 121, "magnetic_order": "none"}, "notes_on_the_results": {"notes": ["Every transition is moved up by 1.28 eV, which makes the least direct gap 4.81 eV, as in HSE06. The band gap in HSE06 is 4.74 eV, and without phonons nothing is absorbed between the two.", "The transition across r²SCAN+rVV10's least direct gap, at a point near k = (−0.02, 0.21, 0.19), is weak: its Kane energy 2|p|²/m is 0.02 eV, as a mean over polarisations. The first transition at that point whose mean Kane energy is 1 eV or more lies 2.11 eV higher.", "Some polarisation reaches 1 per μm at 4.93 eV, and each has done so by 5.41 eV. But they don't all reach it at once until 5.81 eV.", "Up to 12 eV, the mean ε₂, smoothed by 0.1 eV, has peaks of 3.0 at 6.2 eV, 1.4 at 8.1 eV, 1.2 at 9.5 eV and 1.3 at 10.5 eV.", "The remaining notes are on the crystal's structure and ground state.", "Its volume ends 6% smaller than in the measured structure from which it began. The calculation leaves out thermal and zero-point expansion."]}, "run_times": {"this_property": ["HSE06 single point with band energies (36 atoms, 18 k-points, bands at 7 k-points): 16 s on 16 vCPUs (AMD EPYC).", "r²SCAN+rVV10 single point with independent-particle optics (36 atoms, 64 k-points, 149 bands, k·p interpolation between the k-points): 36 s on 16 vCPUs (AMD EPYC).", "r²SCAN+rVV10 single point with independent-particle optics (36 atoms, 64 k-points, 1 k-point for the optics, 53 empty bands): 19 s on 16 vCPUs (AMD EPYC).", "Together these used 19 vCPU-minutes."]}}